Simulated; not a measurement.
{"formula": "CoPtSbO6", "space_group": "P4_2nm", "property": "altermagnetism and spin splitting", "method": {"name": "r²SCAN+U (U = 2.3 eV on Co)", "program": "dft", "known_error": "Its classing of a given order agreed with a second analysis for all 137 antiferromagnets in our tests, so it is as sure as the calculated order and structure."}, "notes": ["These values belong to the calculated collinear order, which may well not be the real one, and another order would have others.", "In the calculated order, spins are opposed in half of the Co–Co pairs at 4.57 Å and in half at 5.68 Å. The real crystal's pattern can be another.", "The values leave out spin–orbit coupling.", "The remaining notes are on the crystal's structure and ground state.", "In our tests on oxides, the gap in r²SCAN with a U missed measured ones by 0.5 eV on average, and was about as often too wide as too narrow.", "r²SCAN+U can choose the wrong magnetic order, or give one to a crystal that really has none."], "values": {"is_altermagnet": false, "largest_spin_moment_within_a_sphere_μB": 3.01, "best_other_order_less_best_altermagnet_meV_per_magnetic_atom": -12}, "structure": {"cell": {"a": 4.573, "c": 9.337}, "sites": [["Co", "2a", 0, 0, 0], ["Pt", "2a", 0, 0, 0.335], ["Sb", "2a", 0, 0, 0.6698], ["O", "4c", 0.1917, 0.1917, 0.1668], ["O", "4c", 0.1927, 0.1927, 0.8354], ["O", "4c", 0.1945, 0.1945, 0.503]], "relaxed_in": "r²SCAN+U (U = 2.3 eV on Co)", "starting_structure": "a guess, made by putting other elements into another crystal's structure, and relaxing or resizing it with learned potentials"}, "ground_state": {"method": "r²SCAN+U", "program": "dft", "energy_above_hull_meV_per_atom": 12, "magnetic_order": "antiferromagnetic", "kind_of_order_is_decided_in_this_method": false}, "notes_on_the_results": {"notes": ["It isn't an altermagnet, since a translation takes one spin's atoms to the other's, which makes the two spins' bands the same at every k-point. Of the orders that were searched, the best altermagnet lies 12 meV per Co higher."]}}